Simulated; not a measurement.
{"formula": "TeO2", "space_group": "P2_12_12_1", "property": "point defect", "of": {"defect": "interstitial Cu"}, "method": {"name": "HSE06 supercell at one k-point, with the atoms held where r²SCAN left them after a search in PBEsol, and corrected for its size", "program": "VASP 6.6.1, with our DFT code for the band gap and the permittivities, and pydefect 0.10.1 for the correction", "known_error": "This sort of defect wasn't checked systematically, but donors' levels deeper than 0.1 eV were 0.3 eV from measured ones on average, and anion vacancies' 0.5 eV."}, "notes": ["Charges from +3 to −1 were calculated, in a supercell of 48 atoms whose images lie 9.8 Å apart. There, at one mean-value k-point, away from Γ, VASP relaxed 14 defect structures with PBEsol, and then, with r²SCAN, the best at each charge that the defect held. A relaxation stops, often at its first step in the second functional, once it is predicted to gain under 4 meV more in the first or 8 meV in the second, and that gain is counted. One that runs out of steps may have up to 50 meV left. The size correction (after Kumagai and Oba) uses a static permittivity of 11 to 22 by axis.", "Where Cu has a partly filled d or f shell, its levels are less sure, since its structures and spins are r²SCAN's, and a hybrid too can misplace such a shell.", "Each charge's spin was chosen in PBEsol, at a k-point that splits degenerate levels, so a higher one may be the true one. Only its likeliest places were calculated, so a lower one may have been missed. Only the nearest neighbours are listed, so longer bonds may be left out.", "The remaining notes are on the crystal's structure and ground state.", "The gap in r²SCAN is typically 20 to 30% too narrow, by our tests.", "With spin–orbit coupling a gap in r²SCAN is usually too narrow, so it needn't be nearer the real one than the gap without."], "caution": "Some of these results are doubtful; see the notes after them.", "values": {"host_band_gap_eV": 4.25, "stable_charges": [2, 1, -1], "transition_levels": [{"charges": "+2/+1", "above_valence_band_eV": 1.63, "below_conduction_band_eV": 2.62}, {"charges": "+1/-1", "above_valence_band_eV": 3.3, "below_conduction_band_eV": 0.95}]}, "structure": {"cell": {"a": 4.433, "b": 4.882, "c": 8.785}, "sites": [["Te", "4a", 0.1184, 0.0321, 0.3975], ["O", "4a", 0.1712, 0.2464, 0.2246], ["O", "4a", 0.2252, 0.3572, 0.5397]], "relaxed_in": "r²SCAN", "starting_structure": "a measured one from the Crystallography Open Database"}, "ground_state": {"method": "r²SCAN", "program": "our DFT code", "energy_above_hull_meV_per_atom": 0, "magnetic_order": "none"}, "notes_on_the_results": {"notes": ["VASP then ran HSE06 on five of the defect's structures and on the perfect cell, with the atoms held. Those are the states that were stable in r²SCAN or might become so, and the hybrid hasn't tested any other charge. The valence-band top is the perfect cell's highest level, moved by r²SCAN's step from its k-point to the true top, and the gap of 4.2 eV is HSE06's by our DFT code. These values leave out spin–orbit coupling, which narrows the ground state's gap by 0.13 eV.", "As the Fermi level rises through the gap, the defect's charge goes from +2 to +1, then −1. (+2/+1) lies 1.63 eV above the valence-band top and 2.62 eV below the conduction-band bottom. (+1/−1) lies 3.30 eV above the valence-band top and 0.95 eV below the conduction-band bottom. It takes more than one electron at once (negative U), and there the charge 0 lies 0.36 eV higher.", "Counting from the valence-band top, the study from r²SCAN's energies, in the same gap, has (+3/+2) at 0.31 eV; (+2/+1) at 1.52 eV; (+1/−1) at 3.18 eV.", "At a charge of +1, it has 2 O at 1.87 to 1.89 Å. At a charge of +2, with one unpaired electron and 71% of the atoms' spin on one Cu, it has 4 O at 1.87 to 2.03 Å. At a charge of −1, it has 2 O at 1.87 to 2.10 Å, and one O atom has moved 0.8 Å away from it.", "HSE06 often makes so wide a gap too narrow, by a few tenths of an eV or, in the widest, by over 2 eV, so levels may lie further from one edge or both than is given, and one just inside the true gap may be missed."]}, "run_times": {"this_property": ["Our DFT code, r²SCAN single point (12 atoms, 48 k-points): 8 s on 4 vCPUs (AMD EPYC).", "Our DFT code, HSE06 single point with band energies (12 atoms, 32 k-points, bands at 4 k-points): 43 s on 16 vCPUs (AMD EPYC).", "Our DFT code, r²SCAN single point with band energies (12 atoms, 108 k-points, bands at 4 k-points): 9 s on 4 vCPUs (AMD EPYC).", "Our DFT code, r²SCAN DFPT Γ-point phonons, permittivity and Born charges with their ground state (12 atoms, 48 k-points, further k-points of its own for the field's response): 21 s on 16 vCPUs (AMD EPYC).", "pydefect, finite-size charge corrections, 20 runs: 2 to 3 s each on 4 vCPUs, summing to 41 s.", "Its runs, timed or not, include those on the perfect crystal, and the semilocal search for the defect's structures."]}}